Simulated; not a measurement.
{"material": "amorphous Hf₅₁Al₃₄Si₁₅ oxide", "nominal_atomic_percent": {"Al": 12.01, "Hf": 18.02, "O": 64.66, "Si": 5.3}, "how_its_cells_were_made": "The learned potential PET-MAD-S 1.6 cooled 6 melts of about 100 atoms (starting temperature 3900 to 4400 K) at 86 to 96 K/ps, with its pressure corrected to DFT's, to 45% of their starting temperature, and then to 300 K in a few ps. VASP, in r²SCAN+rVV10 without spin, then relaxed each glass's atoms and volume at 0 K. Springs kept the hot anions from pairing. So fast a quench leaves more disorder than a real glass has, and the composition may really crystallise or unmix.", "cell": "Number 3 of 6. One cell's values scatter about the glass's.", "atoms_in_the_cell": {"Al": 12, "Hf": 18, "O": 66, "Si": 6}, "structure": {"method": "A learned potential's quench, last relaxed in r²SCAN+rVV10 by our DFT code.", "cubic_cell_side_angstrom": 10.653, "positions_angstrom": {"Al": [[9.97, 6.66, 8.81], [10.48, 9.2, 9.72], [4.29, 2.26, 8.64], [5.23, 3.29, 3.57], [6.82, 2.24, 1.66], [10.39, 5.77, 6.06], [8.36, 3.57, 4.39], [3.99, 0.49, 2.26], [4.1, 5.03, 7.49], [5.7, 10.45, 10.3], [8.0, 4.98, 0.42], [6.17, 0.5, 7.59]], "Hf": [[3.17, 8.45, 0.49], [9.57, 0.71, 7.14], [5.12, 7.78, 8.17], [2.22, 2.86, 5.85], [3.1, 5.8, 2.85], [0.59, 4.1, 3.69], [5.13, 5.16, 0.15], [3.34, 9.01, 5.14], [7.5, 2.49, 9.24], [2.07, 0.21, 8.11], [6.33, 8.05, 1.21], [7.38, 5.06, 7.08], [8.51, 6.96, 3.52], [2.55, 3.14, 0.25], [0.14, 6.37, 1.12], [10.37, 3.44, 9.89], [1.11, 0.3, 1.22], [5.54, 6.59, 4.8]], "O": [[3.43, 3.43, 7.4], [4.88, 5.86, 8.87], [7.83, 0.79, 8.17], [6.5, 9.4, 8.1], [1.68, 9.83, 10.16], [3.57, 4.54, 1.33], [6.89, 6.45, 0.21], [6.39, 1.49, 10.61], [2.59, 4.08, 4.0], [4.12, 10.61, 4.03], [7.0, 3.19, 3.4], [4.52, 6.96, 1.26], [3.79, 7.46, 3.96], [4.95, 8.18, 6.12], [5.9, 2.34, 7.91], [4.91, 9.99, 1.24], [0.28, 7.54, 10.14], [8.83, 5.8, 1.89], [10.03, 7.35, 5.14], [2.57, 9.74, 1.96], [10.6, 0.22, 2.83], [1.47, 8.89, 4.54], [2.05, 7.03, 1.44], [1.47, 4.37, 9.76], [1.13, 2.05, 4.27], [7.27, 9.65, 0.14], [4.92, 5.05, 3.62], [10.39, 7.72, 2.68], [2.71, 1.56, 1.61], [5.94, 0.43, 5.87], [0.68, 6.89, 7.58], [0.83, 4.33, 5.92], [1.03, 1.52, 6.97], [5.15, 1.92, 2.4], [4.74, 0.37, 8.81], [1.35, 6.23, 3.98], [0.13, 10.22, 8.3], [5.06, 8.62, 10.01], [9.61, 5.45, 10.15], [7.05, 7.17, 7.66], [4.37, 2.5, 4.94], [9.02, 8.23, 8.9], [5.43, 5.22, 6.36], [9.63, 2.74, 3.41], [9.53, 2.48, 8.42], [6.5, 4.04, 1.03], [4.36, 3.45, 9.94], [7.27, 4.49, 9.02], [9.5, 0.92, 5.2], [9.51, 5.04, 4.41], [7.48, 6.28, 5.19], [3.32, 0.63, 6.32], [7.97, 0.86, 1.95], [2.9, 7.6, 9.21], [8.63, 3.21, 0.27], [8.69, 9.48, 6.67], [0.86, 4.59, 1.78], [6.51, 7.29, 3.12], [9.29, 5.68, 7.44], [9.82, 10.1, 0.45], [7.98, 3.51, 6.07], [0.63, 2.07, 0.32], [8.13, 8.79, 2.22], [3.13, 6.4, 6.96], [2.66, 1.71, 9.26], [2.48, 8.92, 7.12]], "Si": [[0.58, 7.67, 4.08], [10.34, 1.33, 3.93], [2.18, 7.41, 7.78], [8.38, 10.13, 1.29], [7.9, 8.61, 7.74], [4.58, 0.95, 5.29]]}}, "density": {"method": "The volume that VASP's r²SCAN+rVV10 gave after the learned potential's quench.", "known_error": "It was 4% from the measured density (root mean square) in 45 oxide glasses and dense films.", "g_per_cm3": 6.54}, "thermal_conductivity": {"method": "Calculated by the harmonic theory of Allen and Feldman, in r²SCAN+rVV10 without spin, by our plane-wave PAW DFT code. That relaxed the cell's atoms again at its volume, to 0.003 eV/Å, and found its force constants by perturbation theory, at 500 eV and Γ. They were interpolated to 4×4×4 wavevectors, with the long-ranged forces of the Born charges. A mode's diffusivity sums its couplings to the others by the heat flux, and we gave that sum's delta function a Gaussian's standard deviation of 1.3 meV, which is four spacings of the lower half of the modes. The modes have Bose–Einstein statistics, and the structure is frozen at every temperature. Anharmonicity, the long free paths of sound waves, any electrons' heat and a film's interfaces are left out.", "known_error": "It usually reads low, and it failed its check on films. For about 55 bulk oxide glasses at room temperature, it gave a median 0.8 of the measured value, and 0.65 to 1.1 for eight in ten. About a quarter of those were measured as diffusivities, which we multiplied by our own heat capacities. For 19 oxide and nitride films the median was 0.8 too, but that range was 0.5 to 1.6, and it predicted the changes between one laboratory's films no better than assuming none. In–Zn and In–Ga–Zn oxides read 0.45 to 0.75, and no oxide of Hf or Zr could be checked. Other temperatures are nearly unchecked, and the cold values can be much lower still, as Si₃N₄'s was at 100 K.", "at_300_k_w_per_m_k": 0.802, "along_x_y_and_z_at_300_k_w_per_m_k": [0.867, 0.773, 0.765], "by_temperature_w_per_m_k": {"100 K": 0.352, "150 K": 0.511, "200 K": 0.636, "250 K": 0.732, "300 K": 0.802, "400 K": 0.893, "500 K": 0.945, "600 K": 0.977}}, "dielectric_response": {"method": "Perturbation theory in r²SCAN+rVV10 by our DFT code, on a shifted 2×2×2 mesh, with the ions' part from the harmonic modes at Γ. One soft mode can dominate that part in a cell.", "known_error": "These weren't themselves checked against measurements. In 356 oxide cells both constants were a median 2% above those of a method in VASP, whose static constant erred by about 25% against measured oxides. That one was 1.6 to 1.8 times too high for five of nine films with much La or Zr, and only 0.4 to 0.6 of the four highest measured constants, those of Nb₂O₅, SrTa₂O₆, LaLuO₃ and a bismuth borate.", "electronic_dielectric_constant": 3.52, "static_dielectric_constant": 13.0, "mean_born_charges_e": {"Al": 3.01, "Hf": 4.63, "O": -2.11, "Si": 3.34}}, "run_times": ["r²SCAN+rVV10 relaxation, perturbation theory with a field and Allen–Feldman sums in our DFT code (102 atoms): 701 s on 16 vCPUs (AMD EPYC)."]}